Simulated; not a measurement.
{"formula": "C12H18", "space_group": "P-1", "property": "band gap", "method": {"name": "HSE06, without phonons or spin–orbit coupling, but for the values that name the coupling", "program": "dft", "known_error": "In our tests on crystals of molecules or rare-gas atoms, HSE06's gap was 2 to 4.6 eV narrower than our G₀W₀'s and 3.8 narrower than one measured band gap, though 0.3 above one edge of absorption."}, "notes": ["Coordinates of k are in the reciprocal axes of the conventional cell."], "structure": {"cell": {"a": 5.17, "b": 5.977, "c": 7.946, "alpha": 104.52, "beta": 100.06, "gamma": 101.01}, "sites": [["C", "2i", 0.0669, 0.118, 0.1841], ["C", "2i", 0.1201, 0.8156, 0.9326], ["C", "2i", 0.1518, 0.2557, 0.3798], ["C", "2i", 0.1816, 0.9296, 0.117], ["C", "2i", 0.2626, 0.6276, 0.8615], ["C", "2i", 0.3672, 0.8451, 0.242], ["H", "2i", 0.02, 0.1857, 0.4587], ["H", "2i", 0.1474, 0.4418, 0.3992], ["H", "2i", 0.1644, 0.4509, 0.8672], ["H", "2i", 0.271, 0.6114, 0.723], ["H", "2i", 0.3574, 0.2532, 0.4391], ["H", "2i", 0.324, 0.882, 0.3743], ["H", "2i", 0.3441, 0.6532, 0.1922], ["H", "2i", 0.4712, 0.6727, 0.9389], ["H", "2i", 0.4185, 0.0701, 0.7418]], "relaxed_in": "r²SCAN+rVV10", "starting_structure": "a measured one from the Crystallography Open Database"}, "values": {"band_gap_eV": 4.88, "gap_type": "indirect", "valence_top_at": "Γ", "conduction_bottom_at": "zone-boundary point k = (0, 0.5, −0.5)", "least_direct_gap_eV": 5.08, "least_direct_gap_at": "zone-boundary point k = (0.5, 0, 0)", "band_gap_with_spin_orbit_eV": 4.88}, "ground_state": {"method": "r²SCAN+rVV10", "program": "dft", "energy_above_hull_meV_per_atom": 66, "band_gap_eV": 4.11, "magnetic_order": "none"}, "notes_on_the_results": {"notes": ["Spin–orbit coupling doesn't change the gap in r²SCAN on this structure, and so is taken not to change HSE06's.", "The remaining notes are on the crystal's structure and ground state.", "Its volume ends 7% smaller than in the measured structure from which it began. The calculation leaves out thermal and zero-point expansion."]}, "run_times": {"this_property": ["HSE06 single point with band energies (30 atoms, 30 k-points, bands at 8 k-points): 13 s on 16 vCPUs (AMD EPYC).", "r²SCAN single point, 2 runs (30 atoms): 4 s (48 k-points) and 9 s (210 k-points) on 16 vCPUs (AMD EPYC).", "r²SCAN single point with band energies, 3 runs (30 atoms, 48 k-points): from 7 s (bands at 153 k-points) to 8 s (bands at 37 k-points) on 16 vCPUs (AMD EPYC), summing to 22 s.", "r²SCAN+SOC single point with band energies (30 atoms, 48 k-points, with a search for the band edges over many further k-points): 11 s on 16 vCPUs (AMD EPYC).", "Together these used 16 vCPU-minutes.", "Of these, the runs added for a study of the band edges with spin–orbit coupling (methods run: r²SCAN, r²SCAN+SOC) used 12 vCPU-minutes.", "A calculation may also rest on runs that weren't added for it."]}}